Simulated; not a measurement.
{"formula": "C12H10CdN2O8", "space_group": "P2/c", "property": "electric field gradients and quadrupole couplings", "method": {"name": "r²SCAN+rVV10", "program": "dft", "known_error": "In our tests on 74 crystals, 83 quadrupole couplings of various elements lay typically 10% from the measured ones, and within 25% four times in five, though small ones can be far off."}, "notes": ["The gradients are for atoms at rest. Vzz is the tensor's principal value of largest size. A coupling is the size of eQVzz/h, for the isotope's tabulated quadrupole moment Q (Stone, IAEA, INDC(NDS)-0833, 2021). A site's number counts its element's sites in the structure's order.", "Our tests had no ²H, and no ¹⁴N in a molecule. Where water or a CH₃, NH₃ or NH₄ group turns, a measured coupling is an average, and can be far smaller.", "The remaining notes are on the crystal's structure and ground state.", "The gap in r²SCAN+rVV10 is typically 20 to 30% too narrow, by our tests."], "caution": "Some of these results are doubtful; see the notes after them.", "values": {"sites": {"N": {"Vzz_1e21_V_per_m2": 3.6, "asymmetry": 0.27, "Vzz_axis": "towards a neighbouring O", "isotope": "14N", "quadrupole_coupling_size_MHz": 1.78, "highest_NQR_line_MHz": 1.46}, "H1": {"Vzz_1e21_V_per_m2": 3.14, "asymmetry": 0.12, "isotope": "2H", "quadrupole_coupling_size_MHz": 0.217, "highest_NQR_line_MHz": 0.169}, "H2": {"Vzz_1e21_V_per_m2": 2.9, "asymmetry": 0.14, "isotope": "2H", "quadrupole_coupling_size_MHz": 0.2, "highest_NQR_line_MHz": 0.157}, "H3": {"Vzz_1e21_V_per_m2": 2.76, "asymmetry": 0.1, "isotope": "2H", "quadrupole_coupling_size_MHz": 0.191, "highest_NQR_line_MHz": 0.148}, "H4": {"Vzz_1e21_V_per_m2": 2.74, "asymmetry": 0.06, "isotope": "2H", "quadrupole_coupling_size_MHz": 0.189, "highest_NQR_line_MHz": 0.145}, "H5": {"Vzz_1e21_V_per_m2": 2.85, "asymmetry": 0.06, "isotope": "2H", "quadrupole_coupling_size_MHz": 0.197, "highest_NQR_line_MHz": 0.151}, "Cd": {"Vzz_1e21_V_per_m2": 2.8, "asymmetry": 1.0}, "C1": {"Vzz_1e21_V_per_m2": 3.62, "asymmetry": 0.21}, "C2": {"Vzz_1e21_V_per_m2": -3.19, "asymmetry": 0.17}, "C3": {"Vzz_1e21_V_per_m2": 2.33, "asymmetry": 0.46}, "C4": {"Vzz_1e21_V_per_m2": 3.26, "asymmetry": 0.15}, "C5": {"Vzz_1e21_V_per_m2": 3.33, "asymmetry": 0.2}, "C6": {"Vzz_1e21_V_per_m2": -1.87, "asymmetry": 0.47}, "O1": {"Vzz_1e21_V_per_m2": -11.6, "asymmetry": 0.8, "isotope": "17O", "quadrupole_coupling_size_MHz": 7.16, "highest_NQR_line_MHz": 1.96}, "O2": {"Vzz_1e21_V_per_m2": -10.0, "asymmetry": 0.89, "isotope": "17O", "quadrupole_coupling_size_MHz": 6.21, "highest_NQR_line_MHz": 1.67}, "O3": {"Vzz_1e21_V_per_m2": 25.8, "asymmetry": 0.37, "isotope": "17O", "quadrupole_coupling_size_MHz": 16.0, "highest_NQR_line_MHz": 4.67}, "O4": {"Vzz_1e21_V_per_m2": -10.3, "asymmetry": 0.81, "isotope": "17O", "quadrupole_coupling_size_MHz": 6.4, "highest_NQR_line_MHz": 1.75}}}, "structure": {"cell": {"a": 8.299, "b": 7.274, "c": 10.585, "beta": 93.49}, "sites": [["N", "4g", 0.3508, 0.131, 0.1302], ["H", "4g", 0.0816, 0.2535, 0.5337], ["H", "4g", 0.1197, 0.1005, 0.6403], ["H", "4g", 0.2014, 0.071, 0.9725], ["H", "4g", 0.3559, 0.3565, 0.5916], ["H", "4g", 0.3853, 0.2082, 0.8222], ["Cd", "2e", 0, 0.5786, 0.25], ["C", "4g", 0.2555, 0.3874, 0.3465], ["C", "4g", 0.3155, 0.1327, 0.0033], ["C", "4g", 0.4042, 0.2921, 0.3996], ["C", "4g", 0.4191, 0.2116, 0.9226], ["C", "4g", 0.4377, 0.2908, 0.5297], ["C", "4g", 0.488, 0.2137, 0.1806], ["O", "4g", 0.0405, 0.1951, 0.6095], ["O", "4g", 0.1315, 0.388, 0.41], ["O", "4g", 0.253, 0.0512, 0.2042], ["O", "4g", 0.2604, 0.4717, 0.2428]], "relaxed_in": "r²SCAN+rVV10", "starting_structure": "a measured one from the Crystallography Open Database"}, "ground_state": {"method": "r²SCAN+rVV10", "program": "dft", "energy_above_hull_meV_per_atom": 294, "magnetic_order": "none"}, "notes_on_the_results": {"notes": ["By Löwdin's projections, N's p orbital along the axis of Vzz holds 1.03 electrons, and the two across it 1.26 each on average. These counts move charge from anions to cations, so they compare only between sites with like neighbours, and to about 0.03 electron. In our tests such counts followed large changes of a gradient, but not always those of about 10%.", "Where the asymmetry is near 1, Vzz's sign and axis say little.", "The remaining notes are on the crystal's structure and ground state.", "Its volume ends 6% smaller than in the measured structure from which it began. The calculation leaves out thermal and zero-point expansion."]}, "run_times": {"this_property": ["r²SCAN+rVV10 single point with electric field gradients (66 atoms, 75 k-points): 29 s on 16 vCPUs (AMD EPYC).", "r²SCAN+rVV10 single point (66 atoms, 75 k-points): 40 s on 16 vCPUs (AMD EPYC).", "Together these used 18 vCPU-minutes."]}}